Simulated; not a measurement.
{"formula": "CdSc2Se4", "space_group": "Fd-3m", "property": "point defect", "of": {"defect": "In on Cd's site"}, "method": {"name": "r²SCAN+rVV10 supercell at one k-point, searched from several starting structures in PBEsol, corrected for its size, and set against HSE06's band edges", "program": "VASP 6.6.1, with our DFT code for the band edges and the permittivity, and pydefect 0.10.1 for the correction"}, "notes": ["Charges from +1 to −1 were calculated, in a supercell of 56 atoms whose images lie 11.2 Å apart. There, at one mean-value k-point, away from Γ, VASP relaxed ten defect structures with PBEsol, and then, with r²SCAN+rVV10, the best at each charge that the defect held. A relaxation stops, often at its first step in the second functional, once it is predicted to gain under 4 meV more in the first or 8 meV in the second, and that gain is counted. One that runs out of steps may have up to 50 meV left. The size correction (after Kumagai and Oba) uses a static permittivity of 15.5.", "Only the nearest neighbours are listed, so longer bonds may be left out."], "caution": "Some of these results are doubtful; see the notes after them.", "values": {"host_band_gap_eV": 1.36, "stable_charges": [1, 0], "transition_levels": [{"charges": "+1/0", "above_valence_band_eV": 1.34, "below_conduction_band_eV": 0.01, "kind": "shallow donor"}], "formation_energy_with_fermi_level_at_valence_band_top_eV": {"+1": -0.99, "0": 0.35}, "formation_energy_with_fermi_level_in_mid_gap_eV": -0.31, "growth_for_these_energies": {"favours_the_defect": "most", "chemical_potentials_from_elements_at_0_K_eV": {"In": 0.0, "Cd": -0.16}, "in_equilibrium_with": ["solid Sc₂Se₃ from the Materials Project", "solid InSe from the Materials Project"]}}, "structure": {"origin_choice": 2, "cell": {"a": 11.229}, "sites": [["Cd", "8a", 0.125, 0.125, 0.125], ["Sc", "16d", 0.5, 0.5, 0.5], ["Se", "32e", 0.2596, 0.2596, 0.2596]], "relaxed_in": "r²SCAN+rVV10", "starting_structure": "a calculated one from the Materials Project"}, "ground_state": {"method": "r²SCAN+rVV10", "program": "our DFT code", "energy_above_hull_meV_per_atom": 0, "magnetic_order": "none"}, "notes_on_the_results": {"notes": ["Aligned by the mean electrostatic potential, HSE06's valence-band top lies 0.23 eV below r²SCAN+rVV10's, and its conduction-band bottom 0.27 eV above r²SCAN+rVV10's, whose gap is 0.86 eV with the supercell's settings. Unless it is said below, a deep level stays put while those edges move, so its depth changes by that edge's shift.", "The level (+1/0) is shallow: no deeper state of its electron was found by a search that began in PBEsol, and a hydrogen-like model with a calculated band mass of 0.25 free-electron masses binds it by roughly 0.014 eV.", "At a charge of +1, it has 4 Se at 2.57 Å, where Cd had 4 Se at 2.62 Å.", "At a charge of −1 the extra electrons spread widely from each of the search's usual starting structures that settled in PBEsol, whose conduction band lies too low. So four distorted starting structures were relaxed again at a k-point where that band lies 0.71 eV higher. None gave a settled structure with those electrons localised in the gap. A DX centre isn't ruled out.", "With the Fermi level at the valence-band top, the formation energy is 2.46 eV at a charge of −1. By these runs that charge is never stable, and in a larger cell the defect may not keep it.", "With the Fermi level less than 0.99 eV above the valence-band top its energy is below zero, so it would form until it had pushed the Fermi level back.", "The remaining notes are on the crystal's structure and ground state.", "At its size, the gap in r²SCAN+rVV10 is typically 20 to 40% too narrow, by our tests, and can be under half the real one."], "on_the_method": {"known_error": "Twenty donors' levels were 0.15 eV from measured ones on average, but the seven deeper than 0.1 eV were 0.4 off and the worst 1.4; formation energies were 0.5 eV off for Schottky and Frenkel pairs, nearly all in halides, and a like calculation of neutral oxygen vacancies was 0.8 eV off."}}, "run_times": {"this_property": ["Our DFT code, r²SCAN single point, 2 runs (14 atoms): 6 s (3×3×3 k-mesh) and 10 s (5×5×5 k-mesh) on 4 vCPUs (AMD EPYC).", "Our DFT code, r²SCAN single point with band energies, 2 runs (14 atoms, 4×4×4 k-mesh): 10 s (bands at 2 k-points) and 20 s (bands at 32 k-points) on 4 vCPUs (AMD EPYC).", "Our DFT code, HSE06 single point (14 atoms, 4×4×4 k-mesh): 33 s on 16 vCPUs (AMD EPYC 9R45).", "Our DFT code, r²SCAN single point with band energies (14 atoms, 4×4×4 k-mesh, bands at 4 k-points): 5 s on 4 vCPUs (AMD EPYC 9R45).", "Our DFT code, r²SCAN DFPT Γ-point phonons, permittivity and Born charges with their ground state (14 atoms, 4×4×4 k-mesh, 6×6×6 k-mesh for the density and further k-points of its own for the field's response): 2.4 min on 4 vCPUs (Intel Xeon 6975P-C).", "pydefect, finite-size charge corrections, 10 runs: 2 s each on 4 vCPUs, summing to 20 s.", "Its runs, timed or not, include those on the perfect crystal, and any on an element, but not those behind its hull of competing phases."]}}